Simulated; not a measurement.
{"formula": "La3Cu4As4O2", "space_group": "I4/mmm", "property": "magnetic ground state among collinear orders", "method": {"name": "r²SCAN", "program": "dft", "known_error": "On metals with no moment on V to Ni or in an f shell in our tests, it told rightly whether a magnet has a net moment or is an antiferromagnet in 4 of 7, gave moments to 7 of 18 that have no magnetic order, and made weak magnets' moments several times too large. Its competing phases and elements may have used any of our builds. Put on one zero, their energies agreed within 0.13 meV per atom in nine of ten, but about one magnetic run in fifty ended in another state."}, "values": {"magnetic_order": "none", "kind_of_order_is_decided_in_this_method": true, "net_moment_μB_per_formula_unit": 0.0}, "structure": {"cell": {"a": 4.107, "c": 27.975}, "sites": [["La", "2a", 0, 0, 0], ["La", "4e", 0, 0, 0.2932], ["Cu", "8g", 0, 0.5, 0.0968], ["As", "4e", 0, 0, 0.1429], ["As", "4e", 0, 0, 0.4537], ["O", "4d", 0, 0.5, 0.25]], "relaxed_in": "r²SCAN", "starting_structure": "a calculated one, made by putting other elements into a structure from the Materials Project or the Crystallography Open Database and relaxing it with the learned potential PET-OMat"}, "ground_state": {"method": "r²SCAN", "program": "dft", "energy_above_hull_meV_per_atom": 0}, "notes_on_the_results": {"notes": ["No lower state came from starting with parallel spins."]}}